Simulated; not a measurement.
{"formula": "Al2SbAs", "space_group": "I-42d", "property": "vacancy", "of": {"defect": "Sb vacancy", "charge": 0}, "method": {"name": "r²SCAN+rVV10 supercell, relaxed in a fixed cell", "program": "dft", "known_error": "In 25 pure metals the vacancy's energy was 0.3 eV from the measured one on average and up to 1.1 eV off, and five vacancies other than O's in compounds with a gap were 0.2 to 1.1 eV too low; no alloy or metallic compound was checked, and of magnetic compounds only two oxides, whose O vacancies were 0.3 and 0.9 eV too high."}, "notes": ["It is in a supercell of 64 atoms that repeats every 11.8 Å.", "In the compound the chemical potential of Sb is at most its element's, and wherever it is lower, the vacancy costs less by as much.", "Only the neutral defect was calculated, though in a crystal with a gap a charged one may cost less.", "The values leave out spin–orbit coupling.", "The remaining notes are on the crystal's structure and ground state.", "The gap in r²SCAN+rVV10 is typically 20 to 30% too narrow, by our tests.", "With spin–orbit coupling a gap in r²SCAN+rVV10 is usually too narrow, so it needn't be nearer the real one than the gap without."], "values": {"formation_energy_with_its_atom_put_in_its_element_eV": 4.14, "the_same_with_no_atom_moved_eV": 4.57, "element_as": "rhombohedral Sb (space group R-3m)", "change_of_net_moment_muB": 1.0}, "structure": {"cell": {"a": 5.914, "c": 11.784}, "sites": [["Al", "8d", 0.2763, 0.25, 0.125], ["Sb", "4a", 0, 0, 0], ["As", "4b", 0, 0, 0.5]], "relaxed_in": "r²SCAN+rVV10", "starting_structure": "a calculated one from the Alexandria database"}, "ground_state": {"method": "r²SCAN+rVV10", "program": "dft", "energy_above_hull_meV_per_atom": 18, "magnetic_order": "none"}, "notes_on_the_results": {"notes": ["Relaxing moves the nearest atoms: 4 Al by 0.31 Å inwards.", "The crystal's gap in r²SCAN+rVV10 is 1.52 eV, and the vacancy leaves 1.0 electrons in it, about 0.9 eV above the valence band, and 1.0 empty states in it, about 0.9 eV above the valence band. Further empty levels lie down to about 0.2 eV under the conduction band.", "A learned potential (PET-OMat) gave DFT its first guess, and found no other low minimum by pushing the atoms around this vacancy. From the undistorted crystal, DFT reached the same energy."]}, "run_times": {"this_property": ["The learned potential PET-OMat, relaxations of a supercell with a vacancy (63 atoms, 1 defect position): 29 s on 16 vCPUs (AMD EPYC).", "r²SCAN+rVV10 relaxation in a fixed cell, 5 runs (9 k-points): from 22 s (64 atoms, 4 steps) to 48 s (63 atoms, spin-polarised, 4 steps) on 16 vCPUs (AMD EPYC), summing to 2.8 min.", "r²SCAN+rVV10 single point, 6 runs (63 atoms, spin-polarised): from 24 s to 39 s (both of those: 9 k-points) on 16 vCPUs (AMD EPYC), summing to 3.2 min.", "r²SCAN+rVV10 single point, 2 runs (8 atoms): 7 s (72 k-points) and 9 s (128 k-points) on 4 vCPUs (Intel Xeon 6975P-C).", "Together these used 1.7 vCPU-hours.", "Its runs, timed or not, include those on the perfect crystal, but not any shared ones behind its element's energy."]}}